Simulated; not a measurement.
{"formula": "Y3Sc7Rh4", "space_group": "C2/m", "property": "orbital make-up of the electronic states", "method": {"name": "r²SCAN, with Löwdin's projections of the states", "program": "our DFT code", "known_error": "In our tests on 61 crystals, our DFT code and VASP agreed within 0.05 eV on a centre and 1 point on a share nine times in ten, but another choice of orbitals often changes a share by 10 to 60% of itself, and typically moves a centre by 0.1 eV, or by 0.3 for an early metal's d and 0.7 for a metal's p."}, "notes": ["Our DFT code projects the states on free atoms' orbitals, made orthogonal by Löwdin's method, and our own script averages over energy, so counts and shares are approximate.", "A shell's centre is the mean energy of the middle 80% of its filled states, over all its element's atoms, and its marks are the means around their 10% and 90% points. Its count includes its share of the bonds, so a formally empty shell has one too.", "Energies are from the Fermi level, and states are counted down to −12 eV, or −17 for Y 4d and Sc 3d. A shell may have gaps between its marks, so its centre is a mean and needn't be a level. Weight in a distant band can pull a mark far out, and the centre too.", "Densities of states are of both spins, and are converged to about 5%, except beside narrow peaks and in dips. Those at the Fermi level are averaged over about 0.1 eV, so beside a steep edge they take in its tail.", "The rest of the states lies in shells that aren't named, such as most elements' outer s, or in no orbital, as between the atoms. Most metals' empty p shells aren't projected on, so their neighbours' counts and shares take in part of that weight.", "The d shells of Y and Sc are wide enough to take in part of the neighbours' states, so their weight in the filled states and at the Fermi level can be too high."], "caution": "The crystal's structure or ground state is in some doubt; see the notes after the results.", "structure": {"cell": {"a": 17.61, "b": 3.86, "c": 10.822, "beta": 121.89}, "sites": [["Y", "2a", 0, 0, 0], ["Y", "4i", 0.3163, 0, 0.3118], ["Sc", "2c", 0, 0, 0.5], ["Sc", "4i", 0.168, 0, 0.4085], ["Sc", "4i", 0.318, 0, 0.9764], ["Sc", "4i", 0.4943, 0, 0.7242], ["Rh", "4i", 0.119, 0, 0.8248], ["Rh", "4i", 0.3533, 0, 0.7678]], "relaxed_in": "r²SCAN", "starting_structure": "a calculated one from the Alexandria database"}, "values": {"filled_shells": {"Y 4d": {"electrons_per_atom": 2.0, "centre_eV": -1.8, "lower_mark_eV": -3.4, "upper_mark_eV": -0.2}, "Sc 3d": {"electrons_per_atom": 1.8, "centre_eV": -1.64, "lower_mark_eV": -3.3, "upper_mark_eV": -0.2}, "Rh 4d": {"electrons_per_atom": 8.5, "centre_eV": -2.77, "lower_mark_eV": -3.4, "upper_mark_eV": -1.9}}, "states_at_the_fermi_level_per_eV_per_atom": 0.78, "mean_states_per_eV_per_atom_in_ranges_from_the_fermi_level": {"−1.5 to 0 eV": 0.68, "−0.3 to 0 eV": 0.84, "0 to 0.3 eV": 1.04, "0 to 1.5 eV": 1.25}, "shares_at_the_fermi_level_percent": {"Sc 3d": 53, "Y 4d": 22, "Rh 4d": 6, "the rest": 20}, "states_at_the_fermi_level_per_eV_per_atom_of_its_element": {"Y 4d": 0.78, "Sc 3d": 0.82, "Rh 4d": 0.17}}, "ground_state": {"method": "r²SCAN", "program": "our DFT code", "energy_above_hull_meV_per_atom": 83, "magnetic_order": "antiferromagnetic", "kind_of_order_is_decided_in_this_method": false}, "notes_on_the_results": {"notes": ["Within 1.5 eV of the Fermi level the density of states, per eV and atom and averaged over about 0.1 eV, is highest (1.44) at +0.75 eV. Within 1.5 eV of the Fermi level it is lowest (0.50) at −0.85 eV.", "The remaining notes are on the crystal's structure and ground state.", "The magnetic order is undecided, since the lowest states are too close to rank with confidence. DFT often gives a metal weak moments that the real one lacks, so this one's may not be real."]}, "run_times": {"this_property": ["Our DFT code, r²SCAN single point with density of states (28 atoms, 10×10×10 k-mesh, 17×17×17 k-mesh for the density of states, spin-polarised): 68 min on 32 vCPUs (Intel Xeon)."]}}